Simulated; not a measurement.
{"formula": "Ba2MgAg6In", "space_group": "C2/m", "property": "optical response and colour of a metal", "method": {"name": "r²SCAN", "program": "dft", "known_error": "In our tests on 21 metals, its reflectance near 633 nm missed the measured one by 4 percentage points in the median, but by 19 to 28 in copper, TiN and AuAl₂, and in an earlier test by 38 in VN."}, "notes": ["The spectrum is that of independent particles, without local fields or spin–orbit coupling. The free electrons' damping isn't calculated, but taken as 0.1 eV. The transitions between bands are smeared by 0.1 eV, and their lifetimes, which would smooth peaks and dips, are left out.", "A reflectance is a flat surface's at normal incidence, and the colour is that of its mirror reflection in daylight. They and ε are means over polarisations. The film is free-standing and has that mean ε, and the sunlight is AM1.5G. The sphere is far smaller than the wavelength, and a value for a range is a mean over photon energy.", "r²SCAN puts the filled d bands of Ag too high, so any transitions from them begin too low, in a true metal by some tenths of an eV.", "The lowest plasmon is taken as the first energy at which ε₁ rises through zero with an ε₂ under 2, or under 5 if that zero is sharp. The strongest peak of energy loss can lie far higher. Over 8 eV ε₁ often grazes zero, so the plasmon can be many eV wide, and another zero could have counted. Its energy hasn't been tested against measurement."], "values": {"unscreened_plasma_energy_of_free_electrons_eV": 3.18, "least_unscreened_plasma_energy_over_polarisations_eV": 2.5, "polarisation_of_plasmon_and_onset": "in the direction in which the crystal conducts best", "lowest_plasmon_eV": 8.05, "interband_onset_eV": null, "reflectance_percent": {"450 nm": 64, "550 nm": 71, "633 nm": 71, "650 nm": 70}, "permittivity_at_633_nm": {"ε1": -12, "ε2": 12}, "interband_ε2": {"0.5 eV": 79, "0.75 eV": 55, "1 eV": 41, "1.25 eV": 29, "1.5 eV": 20, "2 eV": 11, "3 eV": 3.7, "5 eV": 3.8}, "plasmonic_quality_−ε1/ε2_at_633_nm": 1.0, "colour_CIELAB": {"L*": 87, "a*": -2, "b*": 6, "C*": 6}, "sunlight_absorbed_by_an_opaque_piece_percent": 31, "daylight_through_a_10_nm_film_percent": 40, "width_of_hyperbolic_range_eV": 0.0, "absorption_of_a_small_sphere_in_water_um2_per_um3": {"400 to 700 nm": 40, "700 to 1350 nm": 4.6}, "mean_interband_ε2_from_800_to_2500_nm": 42}, "structure": {"cell": {"a": 13.538, "b": 5.889, "c": 9.27, "beta": 132.48}, "sites": [["Ba", "4i", 0.2443, 0, 0.6903], ["Mg", "2a", 0, 0, 0], ["Ag", "4i", 0.2484, 0, 0.0956], ["Ag", "8j", 0.0285, 0.2484, 0.7808], ["In", "2d", 0, 0.5, 0.5]], "relaxed_in": "r²SCAN", "starting_structure": "a calculated one from the Alexandria database"}, "ground_state": {"method": "r²SCAN", "program": "dft", "energy_above_hull_meV_per_atom": 98, "magnetic_order": "none"}, "notes_on_the_results": {"notes": ["The free electrons' plasma energy is 3.18 eV (3.7 at 12° from c, 3.2 along b and 2.5 at 30° from a). The plasmon is given for light polarised in the direction in which the crystal conducts best. That polarisation's ε₁ first rises through zero at 4.07 eV, but with an ε₂ of 2.6 that is too damped to count as a plasmon. With such a loss a zero counts only if its width is under a fifth of its energy, and this one's width is 1.70 eV. The lowest zero that is sharp, or has little loss, is the plasmon at 8.05 eV.", "Up to 8 eV, the mean ε₂ of the transitions between bands has a local peak of 4.4 at 4.7 eV. For light polarised in the direction in which the crystal conducts best, the ε₂ of the transitions between bands is already over 1 at 0.3 eV, the lowest energy that is looked at, so no onset is given. A clear window, in which it stays under 1 just above the plasmon, is looked for only where the plasmon lies under 5 eV.", "At 633 nm, depending on the polarisation, the reflectance runs from 67 to 77%, a contrast of 10 points.", "Between 0.5 and 5 eV, a small sphere of it in water absorbs with its most prominent peak at 3.13 eV, where its cross-section for each volume is 94 μm² per μm³ and ε is −2.9 + 2.5i for the polarisation that absorbs most. The sphere's plasmon needs ε₁ near −3.5 and a small ε₂.", "From 4.06 eV to 5.03 eV, ε₁ is negative for one polarisation and positive for another, and that is the widest of several such stretches. But to count as hyperbolic it has to be larger in size than ε₂ in both, and no such range is 0.05 eV wide. Within that stretch it comes nearest at 4.68 eV, where ε is −1.1 + 4.9i along b and 0.86 + 3.8i at 4° from c."]}, "run_times": {"this_property": ["r²SCAN single point with independent-particle optics (10 atoms, 240 k-points, 165 bands, k·p interpolation between the k-points): 82 s on 16 vCPUs (Intel Xeon)."]}}